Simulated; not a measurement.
{"formula": "Rb2TeCl6", "space_group": "Fm-3m", "property": "refractive index and optical absorption", "method": {"name": "r²SCAN+rVV10 by independent particles, moved to HSE06's gap, without excitons, local fields, phonons or spin–orbit coupling", "program": "dft", "known_error": "In our tests on 54 crystals with direct gaps over 1.2 eV, it missed the refractive index measured below the gap by 3% on average, while Abbe numbers were about a quarter too high, and absorption near the edge was often only half the measured."}, "notes": ["The onsets share the error of HSE06's gap. In our tests on 150 semiconductors to which it gave 1 to 4 eV, HSE06 missed the measured gap by 0.3 eV on average, and was up to about 1 eV too narrow in ionic ones.", "The remaining notes are on the crystal's structure and ground state.", "The gap of a halide in r²SCAN+rVV10 is typically 25 to 35% too narrow, by our tests.", "With spin–orbit coupling a gap in r²SCAN+rVV10 is usually too narrow, so it needn't be nearer the real one than the gap without."], "caution": "Some of these results are doubtful; see the notes after them.", "values": {"refractive_index_at_long_wavelengths": 2.0, "electronic_permittivity": 3.99, "refractive_index_at_589_nm": 2.1, "abbe_number": 11, "onset_of_direct_absorption_at_1_per_μm_eV": 3.45, "onset_above_band_gap_eV": 0.28, "onset_of_direct_absorption_at_10_per_μm_eV": 3.53, "direct_absorption_at_589_nm_per_μm": 0, "efficiency_of_an_ideal_solar_cell_0.5_μm_thick_by_direct_absorption_percent": 1.3}, "measured": ["The measured optical gap is 2.38 eV, the onset of absorption, at 300 K, by diffuse reflectance, on precipitated crystals, taken here to be of the form with space group Fm-3m (Sedakova et al., 2020).", "The measured refractive index is 1.867, on a powder (Swanson et al., NBS Circular 539, 1959).", "A measured optical gap includes the effect of vibrations, which usually narrow it, by as much as 1 eV in the widest gaps. The exciton's binding lowers it too, and only some calculations include that. It can lie above a calculated one where the gap is indirect or forbidden, or where it is read from a Tauc plot, which depends on the kind of transition that is assumed.", "An index that is measured with visible or near-infrared light lies above its long-wavelength limit, and the more so the nearer the light is to the gap.", "Measured: refractive index 1.867 (K2PtCl6 type, at 589 nm)."], "structure": {"cell": {"a": 10.145}, "sites": [["Rb", "8c", 0.25, 0.25, 0.25], ["Te", "4a", 0, 0, 0], ["Cl", "24e", 0.2507, 0, 0]], "relaxed_in": "r²SCAN+rVV10", "starting_structure": "a measured one from the Crystallography Open Database"}, "ground_state": {"method": "r²SCAN+rVV10", "program": "dft", "energy_above_hull_meV_per_atom": 0, "magnetic_order": "none"}, "notes_on_the_results": {"notes": ["Every transition is moved up by 0.53 eV, which makes the least direct gap 3.45 eV, as in HSE06. The band gap in HSE06 is 3.17 eV, and without phonons nothing is absorbed between the two.", "The transition across r²SCAN+rVV10's least direct gap, at L, is allowed: its Kane energy 2|p|²/m is 1.64 eV, as a mean over polarisations.", "Up to 10 eV, the mean ε₂, smoothed, has peaks of 3.9 at 3.8 eV, 5.4 at 4.3 eV and 5.5 at 6.0 eV.", "Sunlight (AM1.5G) offers 1.1 mA/cm² above the band gap of 3.17 eV, of which a film 500 nm thick on a mirror, with no reflection at its front, absorbs 0.5 by direct transitions. With only the radiative loss of a perfect absorber with that gap, a film's efficiency would be 1.3%.", "Spin–orbit coupling, which is left out, narrows the least direct gap by 0.11 eV, and may move the onsets by as much.", "The remaining notes are on the crystal's structure and ground state.", "Only estimates put some other structures of this formula higher, so one may still be lower. They rest on stored DFT results in the DFT code's r²SCAN, shifted by a fit to the scale of the DFT code's r²SCAN+rVV10. Only the shift depends on structures that a learned potential relaxed."]}, "run_times": {"this_property": ["HSE06 single point (9 atoms, 4×4×4 k-mesh): 9 s on 16 vCPUs (AMD EPYC).", "r²SCAN+rVV10 single point with independent-particle optics, 2 runs (9 atoms, 4×4×4 k-mesh): 12 s (1 k-point for the optics, 20 empty bands) and 68 s (47 empty bands) on 4 vCPUs (AMD EPYC).", "Together these used 7.7 vCPU-minutes."]}}